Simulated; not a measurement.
{"formula": "BaMnO3", "space_group": "P6_3cm", "property": "Bader charges", "method": {"name": "r²SCAN+U (U = 1.7 eV on Mn), with Bader's analysis of the density", "program": "our DFT code", "known_error": "In our tests on over 100 crystals, our DFT code's and VASP's mean charges of an element differed by 0.01 e in the median, and by about 0.3 e at most, in perchlorates, where our DFT code's match a calculation with all the electrons."}, "notes": ["A Bader charge is not an oxidation state: in a salt it's usually smaller, and in an alloy it also counts how the atoms share the space.", "Our own script averages the atoms' charges, and gives any maximum of the density on a bond between two like atoms of a non-metal or metalloid to those atoms.", "The remaining notes are on the crystal's structure and ground state.", "In our tests on oxides, the gap in r²SCAN with a U missed measured ones by 0.5 eV on average, and was about as often too wide as too narrow.", "r²SCAN+U can choose the wrong magnetic order, or give one to a crystal that really has none."], "structure": {"cell": {"a": 9.906, "c": 4.868}, "sites": [["Ba", "6c", 0.3338, 0, 0], ["Mn", "2a", 0, 0, 0.1895], ["Mn", "4b", "1/3", "2/3", 0.2933], ["O", "6c", 0.1477, 0, 0.4375], ["O", "12d", 0.1856, 0.5188, 0.5448]], "relaxed_in": "r²SCAN+U (U = 1.7 eV on Mn)", "starting_structure": "a measured one from the Crystallography Open Database"}, "values": {"mean_charges_e": {"Ba": 1.65, "Mn": 1.91, "O": -1.18}, "mean_basin_volumes_Å3": {"Ba": 23.0, "Mn": 6.6, "O": 13.1}}, "ground_state": {"method": "r²SCAN+U", "program": "our DFT code", "energy_above_hull_meV_per_atom": 0, "magnetic_order": "antiferromagnetic"}, "run_times": {"this_property": ["Our DFT code, r²SCAN+U single point with Bader charges (30 atoms, 128 k-points, spin-polarised): 65 s on 16 vCPUs (AMD EPYC)."]}}